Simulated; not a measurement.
{"formula": "Rb5CoO2Se", "space_group": "P4/mmm", "property": "magnetocrystalline anisotropy and orbital moments", "method": {"name": "r²SCAN with spin–orbit coupling, in the projected form, by second variation", "program": "dft", "known_error": "Our tests hardly cover such a crystal, and so don't give its error. r²SCAN has no unique form for spins that can tilt. On 60 random magnets with small cells, in the DFT code but with older PAW data and coarser k-meshes, the spin–orbit part in its multicollinear form, which we trust less, differed from the projected form's by a median of 21%, and had the other sign for 6. In the projected form, second variation came within 10% of self-consistent runs for 56 of the 58 of those that had both."}, "notes": ["In the calculated order, spins are opposed in all of the Co–Co pairs at 5.53 Å and in none at 7.82 Å. The real crystal's pattern can be another.", "None of the insulators with first-row d³ or high-spin d⁵ ions that we set against measurement had a measured anisotropy over 0.3 meV per magnetic atom. Where the calculated one was larger, PBE and r²SCAN have differed by as much as a factor of two or three.", "The anisotropy is for 0 K, and includes the dipolar energy. We haven't tested the orbital moments against measurements.", "The remaining notes are on the crystal's structure and ground state.", "Without a U, the gap in r²SCAN+rVV10 of a compound with moments on an open d shell can be several times too narrow.", "r²SCAN+rVV10 can choose the wrong magnetic order, or give one to a crystal that really has none."], "caution": "Some of these results are doubtful; see the notes after them.", "values": {"anisotropy_constant_MJ_per_m3": -0.41, "anisotropy_energy_meV_per_magnetic_atom": -0.71, "easy_plane_at_right_angles_to": "c", "direction_is_clear_of_the_known_error": null, "orbital_moments_μB": {"spins along c": {"Co": 0.015, "O": -0.001}, "spins along a": {"Co": 0.071, "O": 0.002}}}, "structure": {"cell": {"a": 5.531, "c": 8.994}, "sites": [["Rb", "1a", 0, 0, 0], ["Rb", "4i", 0, 0.5, 0.2645], ["Co", "1b", 0, 0, 0.5], ["O", "2g", 0, 0, 0.3072], ["Se", "1c", 0.5, 0.5, 0]], "relaxed_in": "r²SCAN+rVV10", "starting_structure": "a calculated one from the Alexandria database"}, "ground_state": {"method": "r²SCAN+rVV10", "program": "dft", "energy_above_hull_meV_per_atom": 0, "magnetic_order": "antiferromagnetic"}, "notes_on_the_results": {"notes": ["These values may be far off, even in sign, since it is an insulator whose Co has 4 of one spin's d orbitals, and 2 of the other's, over 80% full.", "Spin–orbit coupling is added to the collinear state by second variation. In r²SCAN the spin moments within atomic spheres are Co ±1.67, O ±0.15 μB. Without spin–orbit coupling, and on a rough k-mesh, the gap is about 0.8 eV.", "The spins come out lying in the plane at right angles to c. Along c they cost 0.71 meV per magnetic atom more, so K = −0.41 MJ/m³.", "In meV per magnetic atom, the energy along a less that along c is made of −0.74 from spin–orbit coupling in second variation and +0.02 from the dipolar fields between the atoms (without a sample's shape). Half the change in each element's spin–orbit energy is Rb +0.02, Co −0.70, O −0.06, Se +0.00. That splits what two elements cause together equally between them, and would add up to the first part if second order were exact.", "Orbital moments are means over a site's atoms, projected on orthogonalised (Löwdin) atomic orbitals, in second variation, and positive where parallel to the atom's spin.", "The dipolar part is summed over the spin density of the run without spin–orbit coupling. It leaves out each atom's field on itself, taking an atom to be all the points that lie nearest to it.", "In its projected form, r²SCAN sees the spin density only along the direction that is being tested, so a tilt of the spins away from that direction has no exchange field.", "By the DFT code's own check, the state without spin–orbit coupling may be unstable. No lower one was sought, and it could have another anisotropy.", "The finest k-mesh has 256 points, with a smearing of 0.05 eV. The directions are compared by their free energies at that smearing. The PAW data and the cutoff, of 594 eV, are the defaults of the DFT code."]}, "run_times": {"this_property": ["r²SCAN single point (18 atoms, 32 k-points, spin-polarised): 16 s on 8 vCPUs (Intel Xeon).", "NumPy and SciPy, dipolar sum over the spin density: 11 s on 8 vCPUs (Intel Xeon).", "r²SCAN single point with force-theorem magnetic anisotropy, continued from the converged state, 2 runs (18 atoms, 32 k-points, spin-polarised): 43 s and 1.7 min (256-point k-mesh for the non-self-consistent bands) on 8 vCPUs (Intel Xeon).", "Together these used 23 vCPU-minutes."]}}